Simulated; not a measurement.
{"formula": "Sc6MoO12", "space_group": "R-3", "property": "point defect", "of": {"defect": "interstitial H"}, "method": {"name": "DD-RSH-CAM supercell at one k-point, with the atoms held where r²SCAN left them after a search in PBEsol, and corrected for its size", "program": "VASP 6.6.1, with our DFT code for the band gap and the permittivities, and pydefect 0.10.1 for the correction", "known_error": "Hydrogen's levels were 0.13 eV from measured ones on average in eight semiconductors, though in wide gaps it came out deep where a shallow state is also seen."}, "notes": ["Charges from +1 to −1 were calculated, in a supercell of 114 atoms whose images lie 11.0 Å apart. There, at one mean-value k-point, away from Γ, VASP relaxed twelve defect structures with PBEsol, and then, with r²SCAN, the best at each charge that the defect held. A relaxation stops, often at its first step in the second functional, once it is predicted to gain under 4 meV more in the first or 8 meV in the second, and that gain is counted. One that runs out of steps may have up to 50 meV left. The size correction (after Kumagai and Oba) uses a static permittivity of 26 to 48 by axis.", "VASP then ran DD-RSH-CAM on three of the defect's structures and on the perfect cell, with the atoms held. Those are the states that were stable in r²SCAN or might become so, and the hybrid hasn't tested any other charge. The valence-band top is the perfect cell's highest level, moved by r²SCAN's step from its k-point to the true top, and the gap of 4.6 eV is DD-RSH-CAM's by our DFT code. DD-RSH-CAM's share of exact exchange falls from 100% at short range to 20% at long range, which is the inverse of the crystal's electronic permittivity, and is half way between at 0.3 Å. Where a band edge is made of d levels whose shell isn't full, DD-RSH-CAM's gap can be far too wide: by 1 to 3 eV in the monoxides from MnO to NiO (Liu et al., 2020, J. Phys.: Condens. Matter 32, 015502). In our tests it is 0.7 eV too wide in TiO₂, whose shell is empty, and in LiCoO₂, whose cobalt has no moment, it is 6.5 eV where HSE06 gives 4.2.", "Only its likeliest places were calculated, so a lower one may have been missed. Only the nearest neighbours are listed, so longer bonds may be left out.", "The remaining notes are on the crystal's structure and ground state.", "The gap in r²SCAN is typically 20 to 30% too narrow, by our tests."], "caution": "Some of these results are doubtful; see the notes after them.", "values": {"host_band_gap_eV": 4.64, "stable_charges": null, "transition_levels": [{"charges": "+1/0", "above_valence_band_eV": null, "below_conduction_band_eV": null}]}, "structure": {"cell": {"a": 9.228, "c": 8.729}, "sites": [["Sc", "18f", 0.0336, 0.2504, 0.6391], ["Mo", "3a", 0, 0, 0], ["O", "18f", 0.0251, 0.185, 0.8798], ["O", "18f", 0.0245, 0.217, 0.3946]], "relaxed_in": "r²SCAN", "starting_structure": "a calculated one from the Alexandria database"}, "ground_state": {"method": "r²SCAN", "program": "our DFT code", "energy_above_hull_meV_per_atom": 9, "magnetic_order": "none"}, "notes_on_the_results": {"notes": ["The study in r²SCAN has these doubts. An electron traps itself beside it by 0.84 eV, and in the perfect crystal by 0.73 eV, so the defect hardly binds it, and the energy and levels at a charge of 0 aren't counted. The hybrid ran only on its structures, so a level beside a charge of 0 isn't settled here either.", "As the Fermi level rises through the gap, the defect's charge seems to go from +1 to 0. (+1/0) isn't settled, and came out 3.46 eV above the valence-band top and 1.18 eV below the conduction-band bottom. No negative state was found to be stable in the gap (but no starting structure put a second electron into the first one's distortion).", "Counting from the valence-band top, the study from r²SCAN's energies, in HSE06's gap of 3.8 eV, has (+1/0) at 2.96 eV. That puts (+1/0) 0.84 eV below HSE06's conduction-band bottom. That study's energy at a charge of 0 isn't plain r²SCAN's, whose self-interaction tends to spread a carrier. The trapped electron's energy is taken from its orbital, as calculated in the same structure without that carrier. Not all of that study's levels are settled.", "At a charge of +1, it has 1 O at 0.98 Å. At a charge of 0, with one unpaired electron and 88% of the atoms' spin on one Mo, it has 1 O at 0.99 Å.", "With self-interaction taken out, the study in r²SCAN traps an electron 0.84 eV from the conduction-band bottom, at a charge of 0. Methods can differ by half an eV or more on such a carrier, even on one structure."]}, "run_times": {"this_property": ["Our DFT code, r²SCAN DFPT permittivity and Born charges with their ground state (19 atoms, 81 k-points, further k-points of its own for the field's response): 10 s on 16 vCPUs (AMD EPYC).", "Our DFT code, RPA@r²SCAN dielectric matrix at one q-point with its ground state (19 atoms, 4 k-points, 895 empty bands, 150 eV screening cutoff): 16 s on 16 vCPUs (AMD EPYC).", "Our DFT code, DD-RSH-CAM single point (19 atoms, 54 k-points): 35 s on 16 vCPUs (AMD EPYC).", "Our DFT code, DD-RSH-CAM's screened stand-in single point with band energies (19 atoms, 54 k-points, bands at 6 k-points): 80 s on 16 vCPUs (AMD EPYC).", "Our DFT code, r²SCAN single point (19 atoms, 54 k-points): 12 s on 4 vCPUs (Intel Xeon 6975P-C).", "Our DFT code, HSE06 single point with band energies (19 atoms, 54 k-points, bands at 6 k-points): 1.7 min on 16 vCPUs (AMD EPYC).", "Our DFT code, r²SCAN single point with band energies (19 atoms, 100 k-points, bands at 4 k-points): 14 s on 4 vCPUs (Intel Xeon Platinum 8488C).", "Our DFT code, r²SCAN DFPT Γ-point phonons, permittivity and Born charges with their ground state (19 atoms, 81 k-points, further k-points of its own for the field's response): 41 s on 16 vCPUs (AMD EPYC).", "pydefect, finite-size charge corrections, 18 runs: 2 to 5 s each on 4 vCPUs, summing to 49 s.", "Its runs, timed or not, include those on the perfect crystal, and the semilocal search for the defect's structures."]}}